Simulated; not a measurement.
{"formula": "HgF", "space_group": "I4/mmm", "property": "relaxed structure and ground state", "method": {"name": "OFR2", "program": "VASP 6.6.1", "in_general": "The crystal is relaxed with density functional theory in VASP, a plane-wave PAW code, using OFR2, a meta-GGA functional that takes the density's Laplacian in place of the orbitals' kinetic energy, with spin. DFT starts from a learned potential's guess (PET-MAD or PET-OMat) where that lies near the starting structure, and from the starting structure too where the guess goes far. A few collinear magnetic orders are tried wherever a moment survives, and the relaxation keeps the starting symmetry unless such an order lowers it. All this is at 0 K, for perfectly ordered crystals, without zero-point energy, spin–orbit coupling, a Hubbard U or long-range dispersion forces. VASP gives the energies, forces and stresses, and our own optimiser moves the atoms and the cell, with the stress corrected for the finite cutoff. In our tests 14 of 17 magnets with up to four atoms gave a result, for 4 to 38 core-hours each, and most larger ones hadn't after three hours on 16 CPUs. Its stress missed its energy's slope by enough to move the volumes of elemental H, Mn and Fe by 4 to 5%, and its forces on Zr were noisy by up to 0.08 eV/Å. Two elements that it doesn't take here converged in it to energies that seem too low by over 0.1 eV per atom, and a compound could do the same.", "caveats": ["In our tests this functional took one or more elements, which it isn't run on, to energies that seem too low by over 0.1 eV per atom. A compound could do the same."]}, "structure": {"cell": {"a": 3.654, "c": 10.92}, "sites": [["Hg", "4e", 0, 0, 0.1157], ["F", "4e", 0, 0, 0.3113]], "relaxed_in": "OFR2", "starting_structure": "a measured one from the Crystallography Open Database", "before_relaxation": {"space_group": "I4/mmm", "cell": {"a": 3.66, "c": 10.9}, "sites": [["Hg", "4e", 0, 0, 0.111], ["F", "4e", 0, 0, 0.323]]}}, "values": {"volume_Å3_per_atom": 18.23, "density_g_per_cm3": 10.0, "formation_energy_eV_per_atom": -1.199, "band_gap_eV": 1.71, "least_direct_gap_eV": 2.67, "magnetic_order": "none"}, "measured": ["Measured at an unlisted temperature: a = 3.660 Å and c = 10.900 Å (Wyckoff, Crystal Structures, volume 1, 1963; COD 9008977). The relaxed volume is 0.1% smaller. In the measured cell, the relaxed fractional coordinates put every atom within 0.13 Å of its measured place. One Hg atom's nearest Hg in the measured crystal lies at 2.42 Å, and in the relaxed one those two lie 2.53 Å apart. Either the calculation or the measurement may be at fault, since published coordinates are often much less sure than the cell."], "notes_on_the_results": {"notes": ["Relaxed HgF: space group I4/mmm, 4 atoms in the primitive cell, 18.23 Å³ per atom, 10.00 g/cm³", "Neighbours: Hg has 5 F (1 at 2.14 and 4 at 2.70 Å) and 1 Hg at 2.53 Å. F has 5 Hg (1 at 2.14 and 4 at 2.70 Å).", "The strongest bonds, judged by their lengths, form separate Hg₂F₂ groups, and the shortest contact between those is Hg–F at 2.70 Å.", "Formation energy: −1.199 eV per atom, from solid Hg (space group R-3m) and F₂ molecules.", "Magnetism: no moments survive from a start with parallel spins.", "Band gap (OFR2): 1.71 eV, indirect, from a point near k = (0.43, 0.43, 1) to the zone-boundary point k = (0, 0, 1). The least direct gap is 2.67 eV, at the zone-boundary point k = (0, 0, 1). Here k is in the reciprocal axes of the conventional cell."]}, "run_times": {"this_calculation": ["VASP, OFR2 single point (4 atoms, 75 k-points, spin-polarised, light settings): 27 s on 4 vCPUs (Intel Xeon).", "The learned potential PET-OMat, finite-difference Hessian to precondition DFT's relaxation, 2 runs (4 atoms): 8 to 10 s each on 4 vCPUs.", "VASP, OFR2 relaxation, 2 runs (4 atoms): 87 s (75 k-points, 4 steps) and 1.9 min (256 k-points, 3 steps) on 4 vCPUs (Intel Xeon).", "VASP, OFR2 single point with band energies (4 atoms, 147 k-points, bands at 99 k-points): 70 s on 4 vCPUs (Intel Xeon).", "Together these used 21 vCPU-minutes."]}}